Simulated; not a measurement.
{"formula": "RhPdCu", "space_group": "P4/nmm", "property": "band gap", "method": {"name": "HSE06, without phonons or spin–orbit coupling", "program": "dft", "known_error": "In our tests HSE06 closed several narrow gaps, of up to 0.3 eV, and an optical one of 0.75 eV. A zero can also be false where the real crystal has a lower symmetry."}, "values": {"band_gap_eV": 0.0}, "structure": {"origin_choice": 2, "cell": {"a": 2.711, "c": 10.984}, "sites": [["Rh", "2c", 0.25, 0.25, 0.0819], ["Pd", "2c", 0.25, 0.25, 0.4071], ["Cu", "2c", 0.25, 0.25, 0.7552]], "relaxed_in": "r²SCAN", "starting_structure": "a calculated one from the Alexandria database"}, "ground_state": {"method": "r²SCAN", "program": "dft", "energy_above_hull_meV_per_atom": 77, "band_gap_eV": 0.0, "magnetic_order": "none"}, "run_times": {"this_property": ["HSE06 single point with band energies (6 atoms, 200 k-points, bands at 7 k-points): 17 s on 16 vCPUs (AMD EPYC)."]}}